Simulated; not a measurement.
{"formula": "CsP7", "space_group": "Pbcm", "property": "lattice thermal conductivity", "of": {"temperature_K": 300}, "method": {"name": "the phonons' Boltzmann equation with three-phonon, four-phonon and isotope scattering, and wave-like tunnelling between branches, on forces from r²SCAN+rVV10", "program": "The DFT code, phono3py 4.13 and FourPhonon 1.3, with our own scripts for the force constants", "known_error": "In our test of r²SCAN near 300 K on 44 crystals that are bonded in three dimensions, it lay typically 13% above single crystals' measured values and 50% above polycrystals', and one in ten was off by a factor of 2."}, "notes": ["The conductivity is a mean over directions, for the perfect lattice as it is at 0 K, whether or not that survives to this temperature.", "The force constants were fitted to the forces in 46 randomly displaced supercells, with Born charges found by perturbation theory with r²SCAN.", "The strongest bonds set the cubic forces' share, which says little of a loosely held atom.", "The carriers' medians are weighted by the heat that each mode carries, and that of the free path needn't be the product of the other two. These medians follow whichever modes still carry the heat, so more scattering can raise them.", "The carriers' speed along a direction is only its part that way, and the figures that name no direction are of the mean.", "Branches are counted from the lowest at each wavevector.", "The phonons' mesh has 175 wavevectors, and a listed mode's share of the heat is that of all its equivalent wavevectors together. The modes nearest Γ also stand for the longer waves that the mesh misses, so their shares, and those of the lowest frequencies, depend on the mesh. The four-phonon rates are sampled at random, so the lifetime and share of a mode that is scattered mostly that way can be far off.", "Tunnelling between branches is in the conductivity, and is left out of the shares of the heat and of the medians.", "An element's sites are numbered in the order in which the structure lists them.", "Wavevectors q are in the reciprocal axes of the conventional cell.", "The remaining notes are on the crystal's structure and ground state.", "The gap in r²SCAN+rVV10 is typically 20 to 30% too narrow, by our tests."], "structure": {"cell": {"a": 9.086, "b": 9.469, "c": 9.708}, "sites": [["Cs", "4c", 0.2132, 0.25, 0], ["P", "4d", 0.0836, 0.686, 0.25], ["P", "4d", 0.2516, 0.5283, 0.25], ["P", "4d", 0.4419, 0.6624, 0.25], ["P", "8e", 0.1646, 0.6242, 0.6348], ["P", "8e", 0.3964, 0.6772, 0.5898]], "relaxed_in": "r²SCAN+rVV10", "starting_structure": "a calculated one from the Materials Project"}, "values": {"conductivity_W_per_m_K": 1.0, "conductivity_by_axis_W_per_m_K": {"a": 0.53, "b": 0.48, "c": 2.1}, "isotopically_pure_conductivity_W_per_m_K": 1.0, "conductivity_in_100_nm_grains_W_per_m_K": 0.95, "conductivity_by_axis_within_one_100_nm_grain_W_per_m_K": {"a": 0.44, "b": 0.41, "c": 2.0}, "frequency_below_which_heat_is_carried_in_100_nm_grains_cm-1": {"50%": 114, "90%": 265}, "percent_of_heat_by_the_lowest_three_branches_in_100_nm_grains": 22, "lattice_thermal_diffusivity_mm2_per_s": 0.77, "isochoric_heat_capacity_MJ_per_m3_K": 1.36, "heat_carriers": {"median_free_path_nm": 6.0, "median_speed_km_per_s": 1.4, "median_lifetime_ps": 4.5, "percent_of_heat_capacity_that_carries_half_the_heat": 3.9}, "heat_carriers_along_the_best_direction": {"median_speed_km_per_s": 1.3, "median_lifetime_ps": 4.1, "percent_of_heat_capacity_that_carries_half_the_heat": 4.0}, "heat_carriers_along_the_worst_direction": {"median_speed_km_per_s": 1.3, "median_lifetime_ps": 7.2, "percent_of_heat_capacity_that_carries_half_the_heat": 0.26}, "frequency_below_which_heat_is_carried_cm-1": {"50%": 98, "90%": 260}, "percent_of_heat_by_frequency_cm-1": {"0 to 50": 37, "50 to 100": 14, "100 to 150": 27, "150 to 200": 4, "200 to 250": 8, "250 to 300": 7, "over 300": 3}, "percent_of_heat_by_branch": {"1": 12, "2": 9, "3": 5, "4": 1, "5": 2, "6": 1, "7 to 96": 70}, "modes_that_carry_the_most_heat": [{"branch": 3, "at": "q = (1/7, 1/5, 0)", "equivalent_wavevectors": 4, "frequency_cm-1": 25, "speed_km_per_s": 2.7, "lifetime_ps": 10, "percent_of_heat": 1.5}, {"branch": 2, "at": "q = (1/7, 0, 0)", "equivalent_wavevectors": 2, "frequency_cm-1": 10, "speed_km_per_s": 1.8, "lifetime_ps": 52, "percent_of_heat": 1.4}, {"branch": 1, "at": "q = (1/7, 0, 0)", "equivalent_wavevectors": 2, "frequency_cm-1": 6, "speed_km_per_s": 1.2, "lifetime_ps": 110, "percent_of_heat": 1.3}, {"branch": 1, "at": "q = (0, 0, 1/5)", "equivalent_wavevectors": 2, "frequency_cm-1": 13, "speed_km_per_s": 2.0, "lifetime_ps": 26, "percent_of_heat": 1.3}, {"branch": 3, "at": "q = (1/7, 0, 0)", "equivalent_wavevectors": 2, "frequency_cm-1": 18, "speed_km_per_s": 3.3, "lifetime_ps": 13, "percent_of_heat": 1.2}, {"branch": 2, "at": "q = (1/7, 1/5, 1/5)", "equivalent_wavevectors": 8, "frequency_cm-1": 24, "speed_km_per_s": 1.7, "lifetime_ps": 10, "percent_of_heat": 1.1}, {"branch": 35, "at": "q = (1/7, 1/5, 2/5)", "equivalent_wavevectors": 8, "frequency_cm-1": 143, "speed_km_per_s": 2.8, "lifetime_ps": 5.1, "percent_of_heat": 1.0}, {"branch": 36, "at": "q = (1/7, 1/5, 2/5)", "equivalent_wavevectors": 8, "frequency_cm-1": 144, "speed_km_per_s": 2.9, "lifetime_ps": 4.8, "percent_of_heat": 1.0}], "heat_capacity_weighted_anharmonic_linewidth_percent_of_frequency": 2.2, "cubic_forces_at_classical_thermal_displacements_percent_of_harmonic": 17, "four_phonon_percent_of_heat_carrying_phonons_scattering": 21, "tunnelling_percent_of_conductivity": 10}, "ground_state": {"method": "r²SCAN+rVV10", "program": "dft", "energy_above_hull_meV_per_atom": 0, "magnetic_order": "none"}, "notes_on_the_results": {"notes": ["The conductivity would be 30% higher without four-phonon scattering, and unchanged in the relaxation-time approximation.", "Our own correction for the longest sound waves, which phono3py's mesh samples poorly, gives 6% of the conductivity.", "The grains' walls are taken to scatter every phonon. The conductivity in grains includes 0.11 W/(m K) of tunnelling, which was calculated again with the walls' scattering added to the modes' widths. The values by axis within one grain include tunnelling.", "Tunnelling isn't calculated again for the mean values without four-phonon scattering and with one isotope of each element, but is held at 0.11 W/(m K).", "By the fitted force constants, the lowest optical mode at Γ is 27 cm⁻¹, moving the atoms mostly along a, with 51% of its kinetic energy on P (17% on P4 and 16% on P5) and 49% on Cs; and the lowest mode of the waves that double the cell, at q = (1/2, 0, 0), is 19 cm⁻¹, moving the atoms mostly along b, with 75% of its kinetic energy on P (33% on P5 and 21% on P3) and 25% on Cs. Under 40 cm⁻¹ the fit can be off by tens of cm⁻¹, and can hide a weak instability. A mode can be low because its atoms are heavy, so these shares needn't show which atom is held most loosely.", "A separate calculation of its harmonic spectrum, by frozen waves, found no imaginary mode at its own wavevectors."]}, "run_times": {"this_property": ["Drawing of randomly displaced supercells: 3 s on 4 vCPUs (AMD EPYC).", "r²SCAN+rVV10 single point, 50 runs: from 13 s (96 atoms, 4 k-points) to 61 s (160 atoms, 2×2×2 k-mesh) on 16 vCPUs (AMD EPYC), summing to 19 min.", "r²SCAN DFPT permittivity and Born charges with their ground state (32 atoms, 36 k-points, further k-points of its own for the field's response): 74 s on 16 vCPUs (AMD EPYC).", "phono3py and FourPhonon, phonon Boltzmann transport with three-phonon scattering and randomly sampled four-phonon processes, after a fit of force constants to given forces (32 atoms, 175 three-phonon q-points): 4.8 min on 16 vCPUs (AMD EPYC).", "Together these used 6.6 vCPU-hours."]}}